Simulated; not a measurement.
{"formula": "AgRhO2", "space_group": "R-3m", "property": "Seebeck coefficient against doping and temperature", "of": {"carriers": "electrons"}, "method": {"name": "Boltzmann equation at a constant relaxation time, on r²SCAN's bands with spin–orbit coupling", "program": "The DFT code and BoltzTraP2 26.3.1", "known_error": "In our tests on 18 doped crystals with gaps under 1 eV in r²SCAN, it missed 76 measured coefficients by 24 μV/K in the median, and nine in ten by under 100."}, "notes": ["BoltzTraP2 interpolated the bands from 473 k-points that symmetry leaves distinct, and misses further points near the edges by about 1 meV.", "Each mass is that of one parabolic band with as many electrons and the same conductivity or Seebeck coefficient. Those are of the electrons alone, and count the undoped crystal's own among them.", "The values without an axis are for grains of all orientations side by side.", "While one sign of carrier conducts, the coefficient depends on how the relaxation time changes with energy, and not on its length. The second set of values has scattering in proportion to the density of states, which in doped crystals missed measurements by more, nearly always falling short, and sometimes had the wrong sign.", "The highest power factor is sought among the dopings of 10¹⁷ to 10²¹ per cm³ that give the coefficient the carriers' own sign, and leave the Fermi level within 0.5 eV of the gap.", "Doping only moves the Fermi level in the static crystal's bands, which is crude at 10²¹ per cm³. Phonon drag and polarons are left out, and whether the crystal can be so doped or so heated isn't calculated.", "The remaining notes are on the crystal's structure and ground state.", "r²SCAN puts Cu's and Ag's filled d levels too high, so such a compound's gap is typically 0.8 to 1.5 eV too narrow, and can close."], "caution": "Some of these results are doubtful; see the notes after them.", "structure": {"cell": {"a": 3.075, "c": 18.684}, "sites": [["Ag", "3a", 0, 0, 0], ["Rh", "3b", 0, 0, 0.5], ["O", "6c", 0, 0, 0.1126]], "relaxed_in": "r²SCAN", "starting_structure": "a calculated one from the Materials Project"}, "values": {"net_doping_per_cm3": [1e+18, 1e+19, 1e+20, 1e+21], "seebeck_coefficient_microvolt_per_K": {"300 K": [-559, -362, -176, -52], "600 K": [-644, -453, -260, -98], "900 K": [-393, -469, -312, -137]}, "seebeck_coefficient_with_scattering_by_density_of_states_microvolt_per_K": {"300 K": [-508, -312, -134, -28], "600 K": [-597, -401, -210, -59], "900 K": [-502, -440, -258, -87]}, "seebeck_coefficient_by_axis_microvolt_per_K": {"a": {"300 K": [-560, -363, -177, -52], "600 K": [-645, -454, -261, -99], "900 K": [-392, -470, -313, -138]}, "c": {"300 K": [-558, -361, -175, -51], "600 K": [-643, -452, -258, -97], "900 K": [-395, -468, -310, -135]}}, "conductivity_over_relaxation_time_1e18_per_ohm_m_s": {"300 K": [0.057, 0.57, 5.6, 51], "600 K": [0.055, 0.54, 5.4, 50], "900 K": [0.25, 0.59, 5.1, 48]}, "conductivity_over_relaxation_time_by_axis_1e18_per_ohm_m_s": {"a": {"300 K": [0.054, 0.54, 5.3, 49], "600 K": [0.053, 0.52, 5.1, 48], "900 K": [0.24, 0.56, 4.9, 46]}, "c": {"300 K": [0.063, 0.63, 6.2, 55], "600 K": [0.06, 0.59, 5.9, 53], "900 K": [0.27, 0.63, 5.5, 51]}}, "undoped_seebeck_coefficient_microvolt_per_K": {"600 K": -492, "900 K": -354}, "undoped_seebeck_coefficient_with_scattering_by_density_of_states_microvolt_per_K": {"600 K": -735, "900 K": -506}, "undoped_seebeck_coefficient_by_axis_microvolt_per_K": {"a": {"600 K": -474, "900 K": -353}, "c": {"600 K": -524, "900 K": -357}}, "undoped_conductivity_over_relaxation_time_1e18_per_ohm_m_s": {"600 K": 0.0081, "900 K": 0.23}, "undoped_conductivity_over_relaxation_time_by_axis_1e18_per_ohm_m_s": {"a": {"600 K": 0.0078, "900 K": 0.22}, "c": {"600 K": 0.0086, "900 K": 0.24}}, "undoped_carriers_of_each_sign_per_cm3": {"600 K": 1.2e+17, "900 K": 3.6e+18}, "fermi_level_above_the_conduction_band_bottom_eV": {"300 K": [-0.1, -0.04, 0.03, 0.2], "600 K": [-0.26, -0.14, -0.01, 0.19], "900 K": [-0.33, -0.26, -0.08, 0.17]}, "conductivity_mass_in_electron_masses": {"300 K": [0.5, 0.5, 0.5, 0.55], "600 K": [0.52, 0.52, 0.53, 0.57], "900 K": [0.55, 0.55, 0.55, 0.59]}, "seebeck_mass_in_electron_masses": {"300 K": [1.7, 1.7, 1.7, 1.7], "600 K": [1.7, 1.7, 1.7, 1.8], "900 K": [1.7, 1.7, 1.7, 1.8]}, "highest_power_factor_over_relaxation_time_1e10_W_per_m_K2_s": {"300 K": 18, "600 K": 50, "900 K": 89}, "doping_at_that_power_factor_per_cm3": {"300 K": 2e+20, "600 K": 5e+20, "900 K": 1e+21}, "seebeck_coefficient_at_that_power_factor_microvolt_per_K": {"300 K": -131, "600 K": -137, "900 K": -139}, "gap_of_these_bands_eV": 0.86}, "ground_state": {"method": "r²SCAN", "program": "dft", "energy_above_hull_meV_per_atom": 0, "magnetic_order": "none"}, "notes_on_the_results": {"notes": ["The undoped crystal's own electrons and holes change the coefficient by 10 μV/K or more up to 10¹⁹ per cm³ at 900 K, and the second set's often at heavier doping and lower temperature too. Those values hang on the gap, and on giving electrons and holes the same relaxation time. r²SCAN usually makes a gap too narrow. HSE06 gives these bands a gap of 2.12 eV.", "The bands have a gap of 0.86 eV, against a gap of 0.86 eV without spin–orbit coupling.", "Within 0.3 eV of their bottom, the conduction bands have minima at a point near k = (0, 0.31, 0.94) (6 valleys). Here k is in the reciprocal axes of the conventional cell. Valleys with a barrier of under 15 meV between them count as one.", "The undoped values hang on the gap, and the coefficient above all on the assumption that electrons and holes have the same relaxation time. At 300 K the gap is too wide for the sums to give them."]}, "run_times": {"this_property": ["r²SCAN+SOC single point with band energies (4 atoms, 432 k-points, bands at 88 k-points): 13 s on 4 vCPUs (AMD EPYC).", "r²SCAN+SOC single point with band energies, 2 runs (4 atoms, 432 k-points): 8 s (bands at 139 k-points) and 9 s (bands at 286 k-points) on 16 vCPUs (AMD EPYC).", "BoltzTraP2, band interpolation and Boltzmann transport (4 atoms, 4 bands, 473 irreducible k-points): 9 s on 4 vCPUs (AMD EPYC).", "BoltzTraP2, band interpolation and search for valleys (4 atoms, 4 bands, 473 irreducible k-points): 7 s on 4 vCPUs (AMD EPYC).", "Together these used 6.5 vCPU-minutes."]}}